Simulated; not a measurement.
{"formula": "Ti6Co7Al16", "space_group": "Fm-3m", "property": "electron–phonon coupling and superconductivity", "method": {"name": "An attempt at harmonic phonons and their coupling to the electrons by linear response in r²SCAN, without spin–orbit coupling", "program": "dft", "known_error": "In our tests, several metals that have been made had an imaginary phonon in PBEsol, and of the 48 that didn't, three had one in r²SCAN."}, "notes": ["The run wasn't on the structure given, but on the one to which it relaxes again in r²SCAN without moments.", "The remaining notes are on the crystal's structure and ground state.", "r²SCAN puts the magnetic metals Cr, Fe and Co too low in energy beside many of their compounds, so one that has been made can seem unstable, most of all where that element is among its competing phases."], "caution": "The crystal's structure or ground state is in some doubt; see the notes after the results.", "values": {"electron_phonon_coupling_lambda": null, "superconducting_temperature_K": null}, "structure": {"cell": {"a": 11.686}, "sites": [["Ti", "24e", 0.3094, 0, 0], ["Co", "4a", 0, 0, 0], ["Co", "24d", 0, 0.25, 0.25], ["Al", "32f", 0.1186, 0.1186, 0.1186], ["Al", "32f", 0.338, 0.338, 0.338]], "relaxed_in": "r²SCAN", "starting_structure": "a calculated one from the Materials Project"}, "ground_state": {"method": "r²SCAN", "program": "dft", "energy_above_hull_meV_per_atom": 23, "magnetic_order": "ferrimagnetic"}, "notes_on_the_results": {"notes": ["No value is given. The ground state has moments, which a run in PBEsol didn't keep, and this calculation is of the crystal without them.", "In r²SCAN it has an imaginary harmonic phonon, of 9.8i meV at q = (1, 0, 0) in the reciprocal axes of the cell that is given. The crystal may distort, or be held by its atoms' own motion, or the functional may be wrong. In that phonon, Ti has 70% of the atoms' mean square displacement, Al 16% and Co 14%. Of the mean square motion between Ti and its nearest neighbours (Al), nearly all is across the bonds.", "The remaining notes are on the crystal's structure and ground state.", "DFT often gives a metal weak moments that the real one lacks, so this one's may not be real."]}, "run_times": {"this_property": ["r²SCAN single point (29 atoms, 3×3×3 k-mesh): 7 s on 4 vCPUs (AMD EPYC).", "r²SCAN single point (29 atoms, 6×6×6 k-mesh): 6 s on 16 vCPUs (AMD EPYC).", "r²SCAN relaxation (29 atoms, 5×5×5 k-mesh, 5 steps): 8 s on 16 vCPUs (AMD EPYC).", "r²SCAN DFPT electron–phonon coupling with its ground state, Boltzmann resistivity and Eliashberg equations, stopped early after an imaginary phonon (29 atoms, 108 k-points, 4-point q-mesh): 4.1 min on 60 vCPUs (AMD EPYC).", "Together these used 4.1 vCPU-hours."]}}